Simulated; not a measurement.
{"formula": "Ba3CaTiWO9", "space_group": "P6_3mc", "property": "infrared spectrum", "method": {"name": "r²SCAN, from the harmonic vibrations at Γ and the Born charges", "program": "dft", "known_error": "In our tests of r²SCAN on 200 measured infrared and Raman lines of 41 crystals, half of the frequencies were within 1.6% and nine in ten within 7%, soft ones worst, but no intensity was compared with a measurement."}, "notes": ["By symmetry, the optical modes are 15E2, seen in Raman spectra alone; 11A1 + 14E1, seen in both Raman and infrared spectra; and 3A2 + 12B1 + 3B2, seen in neither.", "Only a few kinds of bond are examined in naming a mode's motion, so it may also stretch others.", "The lines are at their harmonic, transverse frequencies, and a negative one is imaginary. Stability away from Γ wasn't calculated. Intensities are areas, averaged over directions and for a mole of the formula as it's written. A relative one has the largest as 100, and is null where symmetry forbids the line. Brackets give the direction of the field that is absorbed. Only the main shares of the kinetic energy are given.", "The values leave out spin–orbit coupling.", "The remaining notes are on the crystal's structure and ground state.", "In a wide-gap oxide of Ti, V, Nb, Ta, Mo or W, the gap in r²SCAN is typically 0 to 15% below the measured edge of absorption, by our tests."], "caution": "Some of these results are doubtful; see the notes after them.", "structure": {"cell": {"a": 5.927, "c": 14.751}, "sites": [["Ba", "2a", 0, 0, 0], ["Ba", "2b", "1/3", "2/3", 0.1365], ["Ba", "2b", "1/3", "2/3", 0.8444], ["Ca", "2a", 0, 0, 0.2436], ["Ti", "2b", "1/3", "2/3", 0.5977], ["W", "2b", "1/3", "2/3", 0.4038], ["O", "6c", 0.1749, 0.8251, 0.6527], ["O", "6c", 0.1781, 0.8219, 0.3379], ["O", "6c", 0.4817, 0.5183, 0.4902]], "relaxed_in": "r²SCAN", "starting_structure": "a calculated one from the Materials Project"}, "values": {"infrared_active_lines": 25, "strongest_line_cm-1": null, "as_calculated_for_the_unstable_structure": {"strongest_line_cm-1": 677, "its_intensity_km_per_mol": 3280, "total_intensity_km_per_mol": 13953, "highest_polar_longitudinal_frequency_cm-1": 856, "lines": [{"frequency_cm-1": -75, "symmetry": "A2", "relative_intensity": null, "raman_active": false, "kinetic_energy": "O 100%"}, {"frequency_cm-1": -65, "symmetry": "E1 (⊥ c)", "relative_intensity": 0, "raman_active": true, "kinetic_energy": "O 95%"}, {"frequency_cm-1": 29, "symmetry": "B2", "relative_intensity": null, "raman_active": false, "kinetic_energy": "O 100%"}, {"frequency_cm-1": 39, "symmetry": "E2", "relative_intensity": null, "raman_active": true, "kinetic_energy": "Ba 44%, W 29%, O 25%"}, {"frequency_cm-1": 48, "symmetry": "B1", "relative_intensity": null, "raman_active": false, "kinetic_energy": "Ba 97%"}, {"frequency_cm-1": 50, "symmetry": "E2", "relative_intensity": null, "raman_active": true, "kinetic_energy": "Ba 41%, O 37%"}, {"frequency_cm-1": 63, "symmetry": "A1 (∥ c)", "relative_intensity": 9, "raman_active": true, "kinetic_energy": "Ba 69%"}, {"frequency_cm-1": 69, "symmetry": "E2", "relative_intensity": null, "raman_active": true, "kinetic_energy": "O 51%, Ba 49%"}, {"frequency_cm-1": 71, "symmetry": "B2", "relative_intensity": null, "raman_active": false, "kinetic_energy": "O 100%"}, {"frequency_cm-1": 73, "symmetry": "A1 (∥ c)", "relative_intensity": 0, "raman_active": true, "kinetic_energy": "Ba 98%"}, {"frequency_cm-1": 77, "symmetry": "E1 (⊥ c)", "relative_intensity": 6, "raman_active": true, "kinetic_energy": "Ba 86%"}, {"frequency_cm-1": 89, "symmetry": "B1", "relative_intensity": null, "raman_active": false, "kinetic_energy": "Ba 96%"}, {"frequency_cm-1": 91, "symmetry": "E2", "relative_intensity": null, "raman_active": true, "kinetic_energy": "O 48%, Ba 46%"}, {"frequency_cm-1": 93, "symmetry": "E1 (⊥ c)", "relative_intensity": 23, "raman_active": true, "kinetic_energy": "Ba 73%, O 21%"}, {"frequency_cm-1": 95, "symmetry": "E1 (⊥ c)", "relative_intensity": 18, "raman_active": true, "kinetic_energy": "Ba 77%"}, {"frequency_cm-1": 99, "symmetry": "E2", "relative_intensity": null, "raman_active": true, "kinetic_energy": "Ba 95%"}, {"frequency_cm-1": 101, "symmetry": "B1", "relative_intensity": null, "raman_active": false, "kinetic_energy": "Ba 94%"}, {"frequency_cm-1": 102, "symmetry": "A1 (∥ c)", "relative_intensity": 2, "raman_active": true, "kinetic_energy": "Ba 78%"}, {"frequency_cm-1": 113, "symmetry": "A2", "relative_intensity": null, "raman_active": false, "kinetic_energy": "O 100%"}, {"frequency_cm-1": 124, "symmetry": "B1", "relative_intensity": null, "raman_active": false, "kinetic_energy": "W 66%, O 16%"}, {"frequency_cm-1": 127, "symmetry": "E2", "relative_intensity": null, "raman_active": true, "kinetic_energy": "O 50%, W 29%, Ba 17%"}, {"frequency_cm-1": 151, "symmetry": "E1 (⊥ c)", "relative_intensity": 0, "raman_active": true, "kinetic_energy": "O 69%, W 17%"}, {"frequency_cm-1": 173, "symmetry": "E1 (⊥ c)", "relative_intensity": 0, "raman_active": true, "kinetic_energy": "O 54%, Ti 22%"}, {"frequency_cm-1": 177, "symmetry": "E2", "relative_intensity": null, "raman_active": true, "kinetic_energy": "O 56%, Ti 25%"}, {"frequency_cm-1": 191, "symmetry": "A2", "relative_intensity": null, "raman_active": false, "kinetic_energy": "O 100%"}, {"frequency_cm-1": 195, "symmetry": "B2", "relative_intensity": null, "raman_active": false, "kinetic_energy": "O 100%"}, {"frequency_cm-1": 217, "symmetry": "B1", "relative_intensity": null, "raman_active": false, "kinetic_energy": "Ca 40%, O 35%, Ti 22%"}, {"frequency_cm-1": 249, "symmetry": "A1 (∥ c)", "relative_intensity": 11, "raman_active": true, "kinetic_energy": "O 46%, W 38%"}, {"frequency_cm-1": 262, "symmetry": "E2", "relative_intensity": null, "raman_active": true, "kinetic_energy": "O 82%, Ca 16%"}, {"frequency_cm-1": 268, "symmetry": "E1 (⊥ c)", "relative_intensity": 62, "raman_active": true, "kinetic_energy": "Ca 66%, O 28%"}, {"frequency_cm-1": 283, "symmetry": "A1 (∥ c)", "relative_intensity": 49, "raman_active": true, "kinetic_energy": "Ca 62%, O 32%"}, {"frequency_cm-1": 284, "symmetry": "E1 (⊥ c)", "relative_intensity": 4, "raman_active": true, "kinetic_energy": "O 91%"}, {"frequency_cm-1": 297, "symmetry": "E2", "relative_intensity": null, "raman_active": true, "kinetic_energy": "Ca 53%, O 39%"}, {"frequency_cm-1": 306, "symmetry": "E2", "relative_intensity": null, "raman_active": true, "kinetic_energy": "O 81%, W 16%"}, {"frequency_cm-1": 315, "symmetry": "E1 (⊥ c)", "relative_intensity": 0, "raman_active": true, "kinetic_energy": "O 93%"}, {"frequency_cm-1": 342, "symmetry": "A1 (∥ c)", "relative_intensity": 5, "raman_active": true, "kinetic_energy": "O 49%, Ti 27%, Ca 21%"}, {"frequency_cm-1": 347, "symmetry": "B1", "relative_intensity": null, "raman_active": false, "kinetic_energy": "Ca 42%, O 29%, Ti 16%"}, {"frequency_cm-1": 351, "symmetry": "E2", "relative_intensity": null, "raman_active": true, "kinetic_energy": "O 59%, Ti 28%"}, {"frequency_cm-1": 352, "symmetry": "E1 (⊥ c)", "relative_intensity": 18, "raman_active": true, "kinetic_energy": "O 47%, Ti 25%"}, {"frequency_cm-1": 390, "symmetry": "B1", "relative_intensity": null, "raman_active": false, "kinetic_energy": "O 74%"}, {"frequency_cm-1": 413, "symmetry": "A1 (∥ c)", "relative_intensity": 1, "raman_active": true, "kinetic_energy": "O 59%, Ti 34%"}, {"frequency_cm-1": 416, "symmetry": "B1", "relative_intensity": null, "raman_active": false, "kinetic_energy": "O 72%, Ti 22%"}, {"frequency_cm-1": 430, "symmetry": "E2", "relative_intensity": null, "raman_active": true, "kinetic_energy": "O 96%"}, {"frequency_cm-1": 430, "symmetry": "E1 (⊥ c)", "relative_intensity": 0, "raman_active": true, "kinetic_energy": "O 94%"}, {"frequency_cm-1": 476, "symmetry": "A1 (∥ c)", "relative_intensity": 16, "raman_active": true, "kinetic_energy": "O 89%"}, {"frequency_cm-1": 508, "symmetry": "E1 (⊥ c)", "relative_intensity": 15, "raman_active": true, "kinetic_energy": "O 98%", "motion": "stretches W–O"}, {"frequency_cm-1": 508, "symmetry": "E2", "relative_intensity": null, "raman_active": true, "kinetic_energy": "O 98%", "motion": "stretches W–O"}, {"frequency_cm-1": 516, "symmetry": "B1", "relative_intensity": null, "raman_active": false, "kinetic_energy": "O 88%"}, {"frequency_cm-1": 609, "symmetry": "A1 (∥ c)", "relative_intensity": 28, "raman_active": true, "kinetic_energy": "O 96%", "motion": "stretches W–O"}, {"frequency_cm-1": 661, "symmetry": "E1 (⊥ c)", "relative_intensity": 41, "raman_active": true, "kinetic_energy": "O 80%, Ti 19%", "motion": "stretches Ti–O"}, {"frequency_cm-1": 661, "symmetry": "E2", "relative_intensity": null, "raman_active": true, "kinetic_energy": "O 79%, Ti 20%", "motion": "stretches Ti–O"}, {"frequency_cm-1": 670, "symmetry": "B1", "relative_intensity": null, "raman_active": false, "kinetic_energy": "O 92%", "motion": "stretches W–O"}, {"frequency_cm-1": 677, "symmetry": "E2", "relative_intensity": null, "raman_active": true, "kinetic_energy": "O 95%", "motion": "stretches W–O"}, {"frequency_cm-1": 677, "symmetry": "E1 (⊥ c)", "relative_intensity": 100, "raman_active": true, "kinetic_energy": "O 93%", "motion": "stretches W–O"}, {"frequency_cm-1": 791, "symmetry": "A1 (∥ c)", "relative_intensity": 16, "raman_active": true, "kinetic_energy": "O 95%", "motion": "stretches Ti–O"}, {"frequency_cm-1": 827, "symmetry": "B1", "relative_intensity": null, "raman_active": false, "kinetic_energy": "O 90%", "motion": "stretches Ti–O"}, {"frequency_cm-1": 853, "symmetry": "B1", "relative_intensity": null, "raman_active": false, "kinetic_energy": "O 98%", "motion": "stretches W–O"}, {"frequency_cm-1": 854, "symmetry": "A1 (∥ c)", "relative_intensity": 0, "raman_active": true, "kinetic_energy": "O 96%", "motion": "stretches W–O"}]}}, "ground_state": {"method": "r²SCAN", "program": "dft", "energy_above_hull_meV_per_atom": 20, "magnetic_order": "none"}, "notes_on_the_results": {"notes": ["No line or strength counts as a value, since the structure is unstable.", "The Born charges, as means over directions and each element's atoms, are 2.79 for Ba, 3.16 for Ca, 3.92 for Ti, 6.33 for W and −2.42 for O. A line's dipole needn't follow from the mean Born charges, since their principal values run from 2.03 to 3.03 for Ba and from −4.07 to −1.57 for O.", "An imaginary frequency means that in r²SCAN the crystal would distort along that vibration. Moving the atoms along the vibration at 75i cm⁻¹ would lower the space group to P6_3."]}, "run_times": {"this_property": ["r²SCAN DFPT Γ-point phonons, permittivity and Born charges with their ground state (30 atoms, 32 k-points, further k-points of its own for the field's response): 2.1 min on 16 vCPUs (AMD EPYC)."]}}